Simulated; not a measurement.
{"formula": "Ba3SeF3", "space_group": "R-3", "property": "phonon spectrum", "method": {"name": "harmonic phonons by finite displacements in r²SCAN+rVV10", "program": "The DFT code for the forces and phonopy 4.13 for the interpolation, with our own scripts for the force constants and sums", "known_error": "In our tests of r²SCAN on insulators without moments, the highest optical frequency at Γ, without any longitudinal shift, was typically 1.3% from the measured one (91 crystals) and the entropy at 298 K 1.2% (62), with nine in ten within about 6 and 4%, but one soft polar mode was 30% too low."}, "notes": ["The force constants are from frozen waves at 4 distinct wavevectors, on a superlattice that is at least 15 Å across.", "The LO–TO splitting is from Born charges and ε∞ found by perturbation theory with r²SCAN.", "The optical frequencies at Γ are without the shift of the longitudinal modes.", "The sums over the modes are given whether or not the crystal survives to each temperature, and leave out anharmonicity and thermal expansion.", "An instability between the calculated wavevectors could be missed, as could a weak one to a uniform strain.", "The Debye temperature is that of a Debye spectrum with the same mean frequency, and can lie far from the usual one, which rests on the sound waves.", "The dispersion's lines are in the reciprocal axes of the conventional cell, and run from Γ up to the wave that doubles the primitive cell. A point with * is interpolated, which is least sure for the lowest branches, and can make a real mode imaginary. At ζ = 0 the longitudinal modes have their shift for that direction.", "Wavevectors q are in the reciprocal axes of the conventional cell."], "caution": "The crystal's structure or ground state is in some doubt; see the notes after the results.", "structure": {"cell": {"a": 7.73, "c": 22.329}, "sites": [["Ba", "18f", 0.0003, 0.3293, 0.088], ["Se", "6c", 0, 0, 0.3333], ["F", "18f", 0.0019, 0.6678, 0.4604]], "relaxed_in": "r²SCAN+rVV10", "starting_structure": "a calculated one from the Alexandria database"}, "values": {"has_imaginary_modes": false, "highest_frequency_cm-1": 302, "optical_frequencies_at_gamma_cm-1": [61, 61, 78, 78, 79, 79, 81, 87, 96, 104, 104, 104, 109, 109, 125, 125, 127, 133, 133, 137, 138, 154, 158, 166, 166, 181, 181, 185, 185, 191, 191, 194, 205, 228, 229, 235, 235, 239, 239], "highest_longitudinal_frequency_at_gamma_cm-1": 300, "frequencies_at_zone_boundary_cm-1": {"q = (0, 0, 3/2)": [44, 44, 47, 47, 72, 77, 77, 78, 78, 78, 81, 95, 104, 104, 106, 110, 113, 113, 125, 125, 125, 130, 130, 149, 159, 162, 165, 165, 179, 179, 185, 185, 191, 191, 193, 205, 226, 238, 238, 239, 239, 302], "q = (1/2, 0, 1/2)": [45, 50, 50, 55, 60, 63, 68, 77, 77, 84, 85, 90, 91, 97, 106, 107, 119, 125, 127, 130, 131, 133, 134, 137, 158, 160, 161, 173, 178, 186, 188, 191, 192, 196, 200, 203, 229, 233, 237, 237, 243, 249], "q = (0, 1/2, 1)": [50, 52, 57, 61, 63, 65, 69, 73, 73, 77, 84, 87, 97, 105, 105, 107, 118, 123, 127, 128, 129, 131, 131, 133, 158, 159, 161, 167, 182, 182, 188, 189, 193, 194, 199, 201, 228, 232, 234, 243, 251, 256]}, "dispersion_cm-1": {"(ζ, 0, 0)": {"ζ = 0": [0, 0, 0, 61, 61, 78, 78, 79, 80, 81, 87, 96, 104, 104, 104, 109, 112, 125, 127, 131, 133, 133, 137, 138, 154, 158, 166, 181, 181, 185, 185, 191, 191, 194, 205, 227, 228, 229, 235, 239, 239, 240], "ζ = 3/4*": [37, 41, 57, 60, 64, 65, 70, 76, 79, 82, 84, 85, 99, 101, 108, 113, 114, 121, 124, 128, 129, 131, 132, 138, 154, 159, 163, 176, 180, 184, 187, 189, 191, 193, 195, 204, 229, 235, 236, 239, 241, 277], "ζ = 3/2": [50, 52, 57, 61, 63, 65, 69, 73, 73, 77, 84, 87, 97, 105, 105, 107, 118, 123, 127, 128, 129, 131, 131, 133, 158, 159, 161, 167, 182, 182, 188, 189, 193, 194, 199, 201, 228, 232, 234, 243, 251, 256]}, "(ζ, ζ, 0)": {"ζ = 0": [0, 0, 0, 61, 61, 78, 78, 79, 80, 81, 87, 96, 104, 104, 104, 109, 112, 125, 127, 131, 133, 133, 137, 138, 154, 158, 166, 181, 181, 185, 185, 191, 191, 194, 205, 227, 228, 229, 235, 239, 239, 240], "ζ = 1/3*": [48, 50, 52, 55, 61, 63, 68, 74, 76, 79, 82, 93, 98, 104, 108, 111, 116, 121, 124, 129, 129, 131, 132, 137, 157, 161, 162, 166, 180, 184, 189, 190, 195, 196, 198, 202, 229, 232, 234, 241, 248, 250], "ζ = 1/2": [50, 52, 57, 61, 63, 65, 69, 73, 73, 77, 84, 87, 97, 105, 105, 107, 118, 123, 127, 128, 129, 131, 131, 133, 158, 159, 161, 167, 182, 182, 188, 189, 193, 194, 199, 201, 228, 232, 234, 243, 251, 256]}, "(0, 0, ζ)": {"ζ = 0": [0, 0, 0, 61, 61, 78, 78, 79, 79, 81, 88, 96, 104, 104, 105, 109, 109, 125, 125, 127, 133, 133, 138, 147, 154, 159, 166, 166, 181, 181, 185, 185, 191, 191, 195, 205, 228, 235, 235, 239, 239, 300], "ζ = 3/4*": [24, 24, 43, 58, 58, 76, 76, 77, 79, 79, 88, 95, 104, 104, 108, 112, 112, 123, 124, 124, 126, 132, 132, 149, 158, 160, 165, 165, 179, 179, 186, 186, 191, 191, 194, 205, 227, 236, 236, 239, 239, 301], "ζ = 3/2": [44, 44, 47, 47, 72, 77, 77, 78, 78, 78, 81, 95, 104, 104, 106, 110, 113, 113, 125, 125, 125, 130, 130, 149, 159, 162, 165, 165, 179, 179, 185, 185, 191, 191, 193, 205, 226, 238, 238, 239, 239, 302]}}, "density_of_states": {"bin_width_cm-1": 20, "percent_of_modes": [0, 2, 7, 13, 9, 10, 16, 4, 6, 15, 3, 8, 5, 1, 0, 0]}, "mean_frequency_cm-1": 140, "mean_frequency_by_element_cm-1": {"Ba": 93, "Se": 118, "F": 193}, "debye_temperature_of_the_mean_frequency_K": 268, "widest_gap_cm-1": 0, "zero_point_energy_meV_per_atom": 25.9, "vibrational_free_energy_meV_per_atom": {"50 K": 25, "100 K": 20, "200 K": -3, "298 K": -38, "600 K": -187, "1000 K": -444}, "vibrational_entropy_J_per_K_mol_atoms": {"50 K": 5.2, "100 K": 14.7, "200 K": 28.9, "298 K": 38.2, "600 K": 55.3, "1000 K": 67.9}, "isochoric_heat_capacity_J_per_K_mol_atoms": {"50 K": 9.4, "100 K": 17.8, "200 K": 22.7, "298 K": 23.9, "600 K": 24.7, "1000 K": 24.8}, "isochoric_specific_heat_at_298_K_J_per_g_K": 0.305, "mean_on_site_force_constant_N_per_m": {"Ba": 81, "Se": 70, "F": 44}, "rms_displacement_along_one_axis_at_298_K_Å": {"Ba": 0.105, "Se": 0.106, "F": 0.128}, "rms_displacement_along_one_axis_at_0_K_Å": {"Ba": 0.04, "Se": 0.045, "F": 0.071}, "rms_displacement_by_axis_at_298_K_Å": {"Ba": {"c": 0.102, "perpendicular to c": 0.106}, "Se": {"c": 0.102, "perpendicular to c": 0.108}, "F": {"c": 0.12, "perpendicular to c": 0.133}}}, "ground_state": {"method": "r²SCAN+rVV10", "program": "dft", "energy_above_hull_meV_per_atom": 65, "magnetic_order": "none"}, "notes_on_the_results": {"notes": ["The zone's boundary is listed only where a wave doubles the cell. The softest mode there has 77% of its kinetic energy on Ba and 19% on Se, and moves the atoms mostly perpendicular to c. Se moves furthest.", "The spectrum has no gap wider than 6 cm⁻¹.", "The remaining notes are on the crystal's structure and ground state.", "In r²SCAN+rVV10, a gap as narrow as this crystal's is often half the real one, or less."]}, "run_times": {"this_property": ["r²SCAN+rVV10 single point, 64 runs: from 12 s (14 atoms, 200 k-points) to 2.3 min (28 atoms, 100 k-points) on 16 vCPUs, summing to 56 min.", "r²SCAN DFPT permittivity and Born charges with their ground state (14 atoms, 100 k-points, further k-points of its own for the field's response): 30 s on 16 vCPUs (AMD EPYC).", "phonopy, phonon spectrum and thermal properties from given force constants (14 atoms): 5 s on 4 vCPUs (AMD EPYC).", "phonopy, phonon density of states from given force constants (14 atoms): 3 s on 4 vCPUs (AMD EPYC).", "phonopy, phonon dispersion from given force constants (14 atoms): 1 s on 4 vCPUs (AMD EPYC).", "Together these used 15 vCPU-hours."]}}